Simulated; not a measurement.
{"formula": "Mg2Ga2Se2S3", "space_group": "P-3m1", "property": "phonon spectrum", "method": {"name": "harmonic phonons by finite displacements in r²SCAN+rVV10", "program": "The DFT code for the forces and phonopy 4.13 for the interpolation, with our own scripts for the force constants and sums", "known_error": "In our tests of r²SCAN on insulators without moments, the highest optical frequency at Γ, without any longitudinal shift, was typically 1.3% from the measured one (91 crystals) and the entropy at 298 K 1.2% (62), with nine in ten within about 6 and 4%, but one soft polar mode was 30% too low."}, "notes": ["The force constants are from frozen waves at 8 distinct wavevectors, on a superlattice that is at least 15 Å across.", "The LO–TO splitting is from Born charges and ε∞ found by perturbation theory with r²SCAN.", "The sums over the modes are given whether or not the crystal survives to each temperature, and leave out anharmonicity and thermal expansion.", "An instability between the calculated wavevectors could be missed, as could a weak one to a uniform strain.", "The Debye temperature is that of a Debye spectrum with the same mean frequency, and can lie far from the usual one, which rests on the sound waves.", "The dispersion's lines are in the reciprocal axes of the conventional cell, and run from Γ up to the wave that doubles the primitive cell. A point with * is interpolated, which is least sure for the lowest branches, and can make a real mode imaginary. At ζ = 0 the longitudinal modes have their shift for that direction.", "The remaining notes are on the crystal's structure and ground state.", "The gap in r²SCAN+rVV10 is typically 20 to 30% too narrow, by our tests."], "values": {"has_imaginary_modes": false, "highest_frequency_cm-1": 462, "optical_frequencies_at_gamma_cm-1": [34, 34, 56, 56, 76, 99, 99, 158, 158, 167, 207, 207, 207, 207, 226, 249, 263, 263, 265, 265, 329, 332, 435, 462], "frequencies_at_zone_boundary_cm-1": {"A": [16, 16, 29, 29, 30, 57, 57, 67, 99, 99, 158, 158, 170, 207, 207, 207, 207, 225, 252, 263, 263, 265, 265, 332, 362, 462, 462], "L": [79, 81, 91, 100, 111, 112, 121, 121, 162, 165, 181, 204, 206, 209, 221, 223, 235, 240, 260, 273, 273, 276, 277, 289, 331, 412, 412], "M": [79, 80, 88, 102, 111, 115, 119, 121, 162, 165, 181, 204, 206, 209, 221, 223, 236, 239, 260, 273, 273, 276, 276, 289, 331, 412, 412]}, "dispersion_cm-1": {"(ζ, 0, 0)": {"ζ = 0": [0, 0, 0, 34, 34, 56, 57, 76, 99, 99, 158, 162, 167, 207, 207, 207, 221, 226, 249, 263, 265, 265, 329, 332, 336, 435, 462], "ζ = 1/4": [63, 64, 67, 73, 94, 100, 108, 112, 136, 167, 172, 184, 198, 204, 205, 229, 231, 240, 248, 258, 267, 267, 270, 300, 346, 421, 429], "ζ = 1/2": [79, 80, 88, 102, 111, 115, 119, 121, 162, 165, 181, 204, 206, 209, 221, 223, 236, 239, 260, 273, 273, 276, 276, 289, 331, 412, 412]}, "(ζ, ζ, 0)": {"ζ = 0": [0, 0, 0, 34, 34, 56, 57, 76, 99, 99, 158, 162, 167, 207, 207, 207, 221, 226, 249, 263, 265, 265, 329, 332, 336, 435, 462], "ζ = 1/3*": [97, 97, 108, 108, 117, 121, 152, 162, 162, 193, 202, 202, 214, 222, 223, 223, 224, 241, 241, 262, 262, 268, 268, 296, 312, 409, 409], "ζ = 1/2": [79, 80, 88, 102, 111, 115, 119, 121, 162, 165, 181, 204, 206, 209, 221, 223, 236, 239, 260, 273, 273, 276, 276, 289, 331, 412, 412]}, "(0, 0, ζ)": {"ζ = 0": [0, 0, 0, 34, 34, 56, 56, 76, 99, 99, 158, 158, 168, 207, 207, 207, 207, 226, 252, 263, 263, 265, 265, 332, 362, 462, 462], "ζ = 1/4*": [10, 10, 20, 32, 32, 57, 57, 72, 99, 99, 158, 158, 169, 207, 207, 207, 207, 226, 252, 263, 263, 265, 265, 332, 362, 462, 462], "ζ = 1/2": [16, 16, 29, 29, 30, 57, 57, 67, 99, 99, 158, 158, 170, 207, 207, 207, 207, 225, 252, 263, 263, 265, 265, 332, 362, 462, 462]}}, "density_of_states": {"bin_width_cm-1": 25, "percent_of_modes": [0, 1, 4, 10, 11, 4, 6, 7, 15, 11, 11, 7, 2, 3, 0, 0, 6, 1, 0]}, "mean_frequency_cm-1": 206, "mean_frequency_by_element_cm-1": {"Mg": 227, "Ga": 181, "Se": 158, "S": 242}, "debye_temperature_of_the_mean_frequency_K": 396, "widest_gap_cm-1": 47, "branch_groups": [{"branches": 25, "range_cm-1": [0, 362], "kinetic_energy_percent": {"S": 30, "Se": 24, "Mg": 24, "Ga": 22}}, {"branches": 2, "range_cm-1": [409, 462], "kinetic_energy_percent": {"S": 75, "Ga": 23}}], "zero_point_energy_meV_per_atom": 38.4, "vibrational_free_energy_meV_per_atom": {"50 K": 38, "100 K": 35, "200 K": 20, "298 K": -6, "600 K": -126, "1000 K": -345}, "vibrational_entropy_J_per_K_mol_atoms": {"50 K": 2.5, "100 K": 8.8, "200 K": 20.7, "298 K": 29.3, "600 K": 45.9, "1000 K": 58.4}, "isochoric_heat_capacity_J_per_K_mol_atoms": {"50 K": 5.3, "100 K": 13.2, "200 K": 20.4, "298 K": 22.7, "600 K": 24.3, "1000 K": 24.7}, "isochoric_specific_heat_at_298_K_J_per_g_K": 0.462, "mean_on_site_force_constant_N_per_m": {"Mg": 82, "Ga": 174, "Se": 137, "S": 130}, "rms_displacement_along_one_axis_at_298_K_Å": {"Mg": 0.107, "Ga": 0.097, "Se": 0.093, "S": 0.096}, "rms_displacement_along_one_axis_at_0_K_Å": {"Mg": 0.06, "Ga": 0.043, "Se": 0.042, "S": 0.052}, "rms_displacement_by_axis_at_298_K_Å": {"Mg": {"c": 0.11, "perpendicular to c": 0.106}, "Ga": {"c": 0.099, "perpendicular to c": 0.096}, "Se": {"c": 0.099, "perpendicular to c": 0.09}, "S": {"c": 0.094, "perpendicular to c": 0.098}}}, "structure": {"cell": {"a": 3.777, "c": 15.534}, "sites": [["Mg", "2d", "1/3", "2/3", 0.0964], ["Ga", "2d", "1/3", "2/3", 0.6789], ["Se", "2d", "1/3", "2/3", 0.3934], ["S", "1a", 0, 0, 0], ["S", "2d", "1/3", "2/3", 0.8193]], "relaxed_in": "r²SCAN+rVV10", "starting_structure": "a calculated one, made by putting other elements into a structure from the Materials Project or the Crystallography Open Database and relaxing it with the learned potential PET-OMat"}, "ground_state": {"method": "r²SCAN+rVV10", "program": "dft", "energy_above_hull_meV_per_atom": 2, "magnetic_order": "none"}, "notes_on_the_results": {"notes": ["The optical frequencies at Γ are without the shift of the longitudinal modes, which takes none above the highest.", "The zone's boundary is listed only where a wave doubles the cell. The softest mode there has 33% of its kinetic energy on Se, 30% on Ga, 25% on S and 13% on Mg, and moves the atoms mostly perpendicular to c."]}, "run_times": {"this_property": ["r²SCAN+rVV10 single point (9 atoms, 128 k-points): 11 s on 4 vCPUs (AMD EPYC).", "r²SCAN+rVV10 single point, 15 runs: from 8 s (9 atoms, 128 k-points) to 22 s (18 atoms, 64 k-points) on 16 vCPUs (AMD EPYC), summing to 3.1 min.", "r²SCAN+rVV10 single point, 52 runs: from 12 s (18 atoms, 64 k-points) to 54 s (36 atoms, 32 k-points) on 16 vCPUs, summing to 22 min.", "r²SCAN DFPT permittivity and Born charges with their ground state (9 atoms, 98 k-points, 363-point k-mesh for the density and further k-points of its own for the field's response): 1.9 min on 4 vCPUs (Intel Xeon 6975P-C).", "phonopy, phonon spectrum and thermal properties from given force constants (9 atoms): 2 s on 4 vCPUs (AMD EPYC).", "phonopy, phonon density of states from given force constants (9 atoms): 1 s on 4 vCPUs (AMD EPYC).", "phonopy, phonon dispersion from given force constants (9 atoms): 1 s on 4 vCPUs (AMD EPYC).", "Together these used 6.9 vCPU-hours."]}}